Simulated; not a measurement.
{"step": "cyclo[CH(SiH3)CHCHCHCH]* → cyclo[CH(SiH2)CHCHCHCH]* + H*", "face": "tetragonal MoSi₂(110)", "about": "Part of a network of reactions for the thermal atomic layer deposition of MoSi2 on itself. The slab was cut from the crystal at rev-vdW-DF2's lattice (a = 3.215, c = 7.867 Å), and is 6.8 Å thick, with its lowest 50% of atoms held and Mo and Si outermost. In rev-vdW-DF2 its surface energy is 8% above that of the lowest face that was tried, (112), at chemical potentials midway between those of the film's equilibria with its two neighbouring solids. In rev-vdW-DF2's tests of this slab with Cl, CO and an adatom, a finer k-mesh than the energies' moved an energy of adsorption by up to 0.005 eV (0.2%), a wider cell (where the site was the same) by 0.007 eV (0.3%), and more held layers by 0.04 eV (2.1%), where the percentages are of those energies' mean size. The film is taken to be this form of the crystal, though it may grow in another, or be amorphous.", "method": "Plane-wave PAW DFT in our DFT code. rev-vdW-DF2 made the structures and vibrations, from starts that learned potentials proposed, and r²SCAN+rVV10, optB88-vdW and RPBE are single points on those structures. optB88-vdW is close kin to rev-vdW-DF2, so their agreement shows little, and RPBE has no dispersion, so it binds large fragments too weakly. A star marks what is adsorbed. Each fragment is alone in its cell on a clean face, where a film that grows is crowded and rough. Energies are electronic, with no zero-point energy unless they say so. The slab is Mo28Si56, with its lowest 42 atoms held, in a cell of 1.25 nm² by 25 Å, with a dipole correction. Its k-mesh is 2×2 shifted for structures and 3×3 for energies, which are extrapolated from a Gaussian smearing of 0.2 eV. Each energy had a search for lower electronic states. rev-vdW-DF2's also tested for a magnet, and the other methods have spin only where it found one. Wavenumbers are with the slab held still, so by the reduced mass the stretch of a bond to one of its atoms is too low, by up to about half where that atom is much the lighter. Reactants and products are each at their lowest found, and apart, from runs that aren't among those timed here. For a metal complex that any cycle doses, a whole silane, H2, O2, O3 and N2O, that is only among the forms in which it lands from the gas. Free molecules and solids were relaxed in rev-vdW-DF2 too, in cells and meshes of their own, and each method has one cutoff for them and the slab. Atoms count as bonded within 1.22 times the sum of their covalent radii plus 0.1 Å, and hollows of different stacking aren't told apart.", "search": "The learned potential PET-MAD began 18 scans and 40 guesses with the bonds half made, and refined the lowest, which it also tried at 24 other places. Another learned potential climbed from 32 copies of the lowest tops. DFT tried 2 of the lowest paths, and a lower one may exist. Moves between sites and conformers are taken to be faster than the step. One calculator jumped between all these structures, which is the likely cause of any warning on its trajectory's energy.", "known_errors": ["Against 15 barriers of small molecules on Ru, Rh, Ir and NiAl, derived from measurements (three are those of functionals that match molecular beams, one of them RPBE), the mean absolute error was 0.41 eV (46% of the mean size) in rev-vdW-DF2, 0.50 (55%) in r²SCAN+rVV10, 0.35 (39%) in optB88-vdW and 0.16 (18%) in RPBE. On average rev-vdW-DF2 put the 7 from the gas 0.56 eV (77%) too low, the 5 splittings on the surface 0.29 eV (31%) too low and the 3 recombinations 0.28 eV (22%) too high. In rev-vdW-DF2, 29 differences between them of over 0.2 eV (0.87 on average) were 58% off, and 86% had the right sign. So rev-vdW-DF2 missed our pass mark (0.2 eV and 25%, with differences under 50% off and 85% right in sign). RPBE met it. Trends between faces are barely tested. No measured case had a halogen, a precursor or a large ligand, or was on Mo or a silicide.", "A random 162 steps were searched again on PET-MAD alone, about three times as hard and from another seed. In rev-vdW-DF2 its top was over 0.1 eV lower (about 14% of a typical barrier) in 24, and that much higher in 11. Only 10 of the lower ones were converged saddles that lead to the products, and those were at most 0.5 eV lower.", "As a test of the program alone, VASP made r²SCAN+rVV10 single points on the same structures for 1099 steps of smaller fragments without spin. Its barriers differed from our DFT code's by a mean 0.004 eV (0.6% of their mean size), and by at most 0.03."], "outcome": "The top is a saddle that was converged on DFT's forces, with a negative curvature along its mode. DFT relaxations from its two sides gave the structures before and after it. Those could stop at 0.05 eV/Å, so either may be a shelf and no true minimum. The Si–H distance is already 1.94 Å in the minimum before this saddle, which is past what counts as a bond. ", "top_above_the_reactants_eV": {"rev-vdW-DF2": 0.23, "r²SCAN+rVV10": 0.31, "optB88-vdW": 0.21, "RPBE": 0.09, "range": "0.22 eV, 105% of their mean size (0.10 eV without RPBE)"}, "top_above_the_free_molecule_eV": {"rev-vdW-DF2": -2.23, "r²SCAN+rVV10": -2.3, "optB88-vdW": -2.03, "RPBE": -0.65, "range": "1.65 eV, 92% of their mean size (0.27 eV without RPBE)", "signs": "agree"}, "reaction_energy_eV": {"rev-vdW-DF2": -0.11, "r²SCAN+rVV10": -0.06, "optB88-vdW": -0.06, "RPBE": -0.05, "range": "0.06 eV, of values near zero (0.05 eV without RPBE)", "signs": "agree"}, "rates": {"about": "By transition-state theory, at kT/h over the highest in free energy of the top and the two sides, with no tunnelling, diffusion or count of equivalent paths. Where two fragments meet, a constant is per site, and is to be multiplied by both coverages. The adsorbate's atoms vibrate harmonically on a rigid slab, with imaginary modes and those under 50 cm⁻¹ raised to that, which understates the entropy of what is loosely bound.", "°C": [200, 300, 400], "forward": {"rev-vdW-DF2_zero_point_change_to_the_top_eV": -0.07, "rev-vdW-DF2_prefactor_over_the_top_at_300_°C_per_s": "5.2e+13", "log10_rate_constant_per_s": {"rev-vdW-DF2": [12.0, 12.4, 12.6], "r²SCAN+rVV10": [11.1, 11.7, 12.0], "optB88-vdW": [12.2, 12.5, 12.8], "RPBE": [13.0, 13.1, 13.1], "range": [1.9, 1.4, 1.1], "range_without_RPBE": [1.1, 0.8, 0.8]}}, "backward": {"rev-vdW-DF2_zero_point_change_to_the_top_eV": -0.01, "rev-vdW-DF2_prefactor_over_the_top_at_300_°C_per_s": "4.4e+13", "log10_rate_constant_per_s": {"rev-vdW-DF2": [10.1, 10.8, 11.3], "r²SCAN+rVV10": [9.8, 10.5, 11.0], "optB88-vdW": [10.8, 11.4, 11.8], "RPBE": [11.8, 12.1, 12.2], "range": [2.0, 1.6, 1.2], "range_without_RPBE": [1.0, 0.9, 0.8]}}, "from_the_gas": {"about": "Of an ideal gas that is trapped at every collision, and then either leaves or takes this step, on 15 sites a nm².", "collisions_per_site_and_s_at_10_Pa": [8200.0, 7500.0, 6900.0], "log10_chance_per_collision": {"rev-vdW-DF2": [0.0, 0.0, 0.0], "r²SCAN+rVV10": [0.0, 0.0, 0.0], "optB88-vdW": [0.0, 0.0, 0.0], "RPBE": [0.0, -0.4, -1.0], "range": [0.0, 0.4, 1.0], "range_without_RPBE": [0.0, 0.0, 0.0]}}}, "in_rev-vdW-DF2": {"apart": {"cyclo[CH(SiH3)CHCHCHCH]*": "Si to 1 Mo; H to 1 Mo; C to 1 Si (×2); C to 1 Mo (×2)", "H*": "H to 1 Mo", "cyclo[CH(SiH2)CHCHCHCH]*": "Si to 1 Mo and 2 Si; H to 1 Mo; C to 1 Mo (×2); C to 1 Si (×2)"}, "along_the_path": {"before": {"eV_against_the_top_on_the_structures_mesh": 0.0, "parting_Si1–H4_Å": 1.94, "bonded": "Si to 2 Mo and 2 Si; H to 1 Mo (×2); C to 1 Mo (×2)"}, "top": {"eV_against_the_top_on_the_structures_mesh": 0.0, "parting_Si1–H4_Å": 2.2, "bonded": "Si to 2 Mo and 2 Si; H to 1 Mo (×2); C to 1 Mo (×2)"}, "after": {"eV_against_the_top_on_the_structures_mesh": -0.03, "parting_Si1–H4_Å": 3.04, "bonded": "Si to 1 Mo and 2 Si; H to 1 Mo (×2); C to 1 Mo (×2)"}}, "at_the_top": {"bonds_to_the_slab_Å": {"Si1–Si(s)": [2.4, 2.5], "Si1–Mo(s)": [2.75, 2.96], "H3–Mo(s)": [1.84], "H4–Mo(s)": [1.78], "C7–Mo(s)": [2.54], "C9–Mo(s)": [2.44]}, "own_bonds_Å": {"Si1–H2": 1.5, "Si1–H3": 1.81, "Si1–C5": 1.98, "C5–C7": 1.51, "C7–C9": 1.42, "C9–C11": 1.47, "C5–C13": 1.49, "C11–C13": 1.36}, "bader_charge_e": -0.65, "bader_charges_e": {"Si1": 1.56, "C5": -0.54, "C7": -0.15, "C9": -0.16, "C11": -0.05, "C13": -0.05}, "work_function_eV": {"clean": 4.45, "with_it": 4.29}, "d_band_centre_of_the_bonded_atoms_when_clean_eV": -0.11, "largest_move_of_a_slab_atom_Å": 0.28, "wavenumbers_cm-1": "122i 76 113 134 153 191 241 277 334 372 464 524 550 612 682 702 733 746 788 800 834 878 895 946 970 983 1012 1046 1092 1174 1247 1329 1350 1477 1512 1627 2079 2894 3069 3084 3100 3125", "structure_Å": "Si1 0.00 0.00 1.80; H2 -1.03 0.33 2.84; H3 -0.40 -1.76 1.79; H4 0.29 2.18 1.74; C5 1.67 -0.24 2.84; H6 1.23 -0.75 3.72; C7 2.80 -1.09 2.30; H8 2.76 -2.17 2.45; C9 4.01 -0.36 2.40; H10 4.98 -0.83 2.57; C11 3.67 0.96 2.94; H12 4.40 1.76 3.09; C13 2.35 1.04 3.21; H14 1.82 1.92 3.59; Si(s) 1.28 -0.09 -0.23; Si(s) -1.51 0.43 -0.14; Mo(s) -0.51 -1.97 -0.04; Mo(s) 0.29 2.30 -0.04; Mo(s) 3.73 -0.60 -0.01"}}, "run_times": ["a search for a fragment's poses with the learned potential PET-MAD (98 atoms): 1,475 s on 16 vCPUs (AMD EPYC).", "a search for a step's saddles with the learned potential PET-MAD (98 atoms): 618 s on 16 vCPUs (Intel Xeon).", "rev-vdW-DF2 search for a saddle and its ends in our DFT code, with the learned potential PET-MAD choosing the steps, 4 runs (98 atoms): 280 to 689 s each on 16 vCPUs (AMD EPYC, Intel Xeon).", "rev-vdW-DF2 relaxation of a slab in our DFT code (84 atoms): 23 s on 16 vCPUs (AMD EPYC).", "rev-vdW-DF2 single point on a slab in our DFT code, with a search for lower electronic states, 3 runs (84 to 98 atoms): 23 to 533 s each on 16 vCPUs (AMD EPYC, Intel Xeon).", "r²SCAN+rVV10 single point on a slab in our DFT code, with a search for lower electronic states, 2 runs (84 to 98 atoms): 89 to 134 s each on 16 vCPUs (AMD EPYC).", "optB88-vdW single point on a slab in our DFT code, with a search for lower electronic states, 2 runs (84 to 98 atoms): 34 to 60 s each on 16 vCPUs (AMD EPYC, Intel Xeon).", "RPBE single point on a slab in our DFT code, with a search for lower electronic states, 2 runs (84 to 98 atoms): 37 to 53 s each on 16 vCPUs (AMD EPYC, Intel Xeon).", "searches for saddles and their ends with a learned potential, and not DFT (98 atoms): 13 s on one shared H100.", "rev-vdW-DF2 force constants of an adsorbate by finite differences in our DFT code, 3 runs (98 atoms): 309 to 395 s each on 16 vCPUs (AMD EPYC)."]}